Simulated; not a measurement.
{"property": "formation energy and charge levels of a defect in a 2D semiconductor or insulator", "host": "monolayer WSe₂ (2H) under 2% biaxial tension", "formula": "WSe2", "defect": "an adatom of Se", "symbol": "Se_ad", "series": ["Adatoms on monolayer WSe₂ under 2% biaxial tension, with what is put in changing", "Se_ad in monolayer WSe₂, with the biaxial strain changing"], "method": "Plane-wave PAW DFT in our DFT code, on a free-standing monolayer that repeats only in its plane, with no symmetry and no vibrations. r²SCAN+rVV10 made 80 rough relaxations in a cell of 48 sites at one k-point, from different sites, remade bonds, random moves and net spins, and from the lowest neutral shapes among 120 relaxations in the learned potential PET-MAD and in another. r²SCAN+rVV10 relaxed the lowest few at each charge in the main cell of 108 sites at Γ, and HSE06, which has no dispersion here, relaxed the lowest few of those, and each charge's shape at the next. r²SCAN+rVV10 also tried HSE06's lowest. rev-vdW-DF2 relaxed only r²SCAN+rVV10's lowest, or failing that HSE06's. Each of these three functionals has its own lattice, which is strained and held. Forces were brought under 0.025 eV/Å. The charges from −2 to +2 were tried. The screened hybrid is a single point on HSE06's structure. It is r²SCAN with a share of exact exchange that follows the sheet's calculated screening, from 6% at short range to 100% at long range. Spin–orbit coupling is only in the values that name it, which are single points with any moment along the normal. Each listed charge's lowest state in the main cell was tested by our DFT code's search for lower electronic states. A charged cell is corrected to a lone defect by our own form of the dielectric-slab correction (after Komsa and others, Phys. Rev. X 4, 031044), with r²SCAN+rVV10's static polarisabilities and the far atoms' potentials.", "lab_check_and_known_error": "This kind missed its lab check for levels, sites and ionisation energies, and passed it for the type of doping. The levels were measured by tunnelling in Mo and W dichalcogenides on substrates, while these sheets are free, and are themselves uncertain by 0.1 to 0.35 eV. With spin–orbit shifts added, HSE06's one-electron levels missed 21 measured depths by 0.30 eV on average (14% of the gap, against a mark of 10%), mostly by being shallower, and ordered 87% of clearly different pairs rightly. Its charge transition levels missed 12 by 0.29 eV (15%), the screened hybrid's by 0.27 (14%), and both ordered only 55% rightly. HSE06 had the measured type of doping in 24 of 26 cases, and the site, shape or spin in 10 of 14, some of them measured on thicker crystals, and two hosts' ionisation energies missed by 3% on average. Before doubtful measurements were set aside those were 25 of 29, 10 of 15 and, for three hosts, 6%. No formation energy was checked against a measurement. In r²SCAN+rVV10, and mostly in Mo and W dichalcogenides, a cell about twice as large moved formation energies and levels by 0.02 eV on average (under 1% of the mean energy or gap), though a shallow carrier's can move by 0.2. In that functional VASP repeated 49 formation energies to 0.02 eV on average (0.7% of their mean size), and 99 levels to under 0.01 eV (0.3% of the gap). In 59 cases from across this kind, a search with three times the starts found an HSE06 state that was over 0.1 eV lower (4% of a typical gap) at 10 of 195 charges, by up to 0.85 eV, though at none in a Mo or W dichalcogenide.", "definitions": "A defect counts as named while its guests stay near their sites and no other atom leaves its own by most of a bond. Other defects of the same atoms, such as swaps, weren't searched in full. Charge transition levels are thermodynamic, between the lowest shapes and spins found at each charge, and include the weakly screened energy of charging a sheet in vacuum. Of the band gaps, only the screened hybrid's and G₀W₀'s have that energy too, so a level just beyond another method's edge (a negative depth) can be inside a free sheet's gap. The screened hybrid's depths can be a few tenths of an eV too large, as its gap is mostly wider than G₀W₀'s and lacks spin–orbit coupling. A substrate or a dielectric would narrow the gap, and make donors and acceptors shallower. A carrier spreads over the cell if its mean weight on the outer half of the atoms is over 60% of that on all. A charge that is only such a carrier isn't counted, and a method that doesn't hold a charge has no value for its levels. A defect that is positive at mid-gap acts as a donor, and one that is negative as an acceptor, while a neutral one may still be a deep trap. There two charges are given where a level lies within 0.1 eV, and a neutral defect's spread carrier counts as given up. The screening length is 2π times the in-plane polarisability. One-electron levels are Kohn–Sham eigenvalues above that method's valence band, aligned by the far atoms with no charge correction. They're among the ten bands on either side of the last filled one, less those that spread over the cell. Without spin or spin–orbit coupling each holds two electrons. HSE06's solid reservoirs have r²SCAN+rVV10's cells, which are scaled to its own minimum unless they hold layers, chains or molecules. In a limit that is rich in one of the host's elements, the monolayer sets the other's, and no further compound is considered. A method in which the monolayer is unstable against its elements has no such limits. Heights count from the bent sheet, and nearest atoms are in Å from the defect's middle, with z along the normal. Moments are Hirshfeld's. A small v is a vacancy.", "notes": ["At the charge +2, r²SCAN+rVV10 didn't hold a further hole at the defect.", "At the charge +1, r²SCAN+rVV10 didn't hold a further hole at the defect.", "At the charge -1, r²SCAN+rVV10 didn't hold a further electron at the defect.", "In r²SCAN+rVV10 the level to the charge -2 lies well inside the conduction band, and isn't listed."], "host_values": {"lattice_constants_Å": {"HSE06": [3.353], "r²SCAN+rVV10": [3.365], "rev-vdW-DF2": [3.37]}, "bonds_in_HSE06_Å": {"W–Se": [2.54]}, "band_gap_eV": {"HSE06": 1.79, "screened hybrid": 2.29, "r²SCAN+rVV10": 1.46, "rev-vdW-DF2": 1.37, "r²SCAN+rVV10 with spin–orbit coupling": 1.17}, "valence_band_from_the_vacuum_eV": {"HSE06": -5.56, "screened hybrid": -5.84, "r²SCAN+rVV10": -5.44, "rev-vdW-DF2": -5.41, "r²SCAN+rVV10 with spin–orbit coupling": -5.17}, "static_screening_length_in_r²SCAN+rVV10_Å": 45.5, "formation_energy_eV_per_formula_unit": {"HSE06": -1.91, "r²SCAN+rVV10": -1.59, "rev-vdW-DF2": -1.45}}, "formation_energy_when_neutral_eV": {"from solid Se (P3_121)": {"HSE06": 1.4, "r²SCAN+rVV10": 1.41, "rev-vdW-DF2": 1.41}, "W-rich": {"HSE06": 2.36, "r²SCAN+rVV10": 2.2, "rev-vdW-DF2": 2.13}, "Se-rich": {"HSE06": 1.4, "r²SCAN+rVV10": 1.41, "rev-vdW-DF2": 1.41}}, "energy_released_as_the_free_neutral_atom_joins_the_sheet_eV": {"HSE06": 0.96, "r²SCAN+rVV10": 1.29, "rev-vdW-DF2": 1.41}, "charge_with_the_Fermi_level_at_mid_gap": {"HSE06": "0", "screened hybrid": "0", "r²SCAN+rVV10": "0", "rev-vdW-DF2": "0"}, "charges_stable_within_the_gap": {"HSE06": [0], "screened hybrid": [0]}, "charge_transition_levels": [], "agreement_of_the_methods": "HSE06, r²SCAN+rVV10 and rev-vdW-DF2 agree on the sign of the formation energy from the elements, and span 0.01 eV, or 1% of the largest. HSE06, screened hybrid, r²SCAN+rVV10 and rev-vdW-DF2 agree on its charge at mid-gap.", "states": [{"charge": 0, "method": "HSE06", "net_spin_μB": 0, "structure": "One Se lies 2.15 Å beyond the sheet's outer plane of atoms, in line with a site of Se along the normal, with 1 Se at 2.24 Å.", "Bader_charges_e": ["Se -0.27"], "one_electron_levels_in_the_gap_eV": {"HSE06": [], "r²SCAN+rVV10 with spin–orbit coupling": []}, "nearest_atoms": ["Se 0.00 0.00 3.78", "Se 0.00 0.00 1.54", "Se -1.68 2.90 1.64", "Se -3.35 0.00 1.64", "Se 1.69 2.90 1.64", "Se -1.67 -2.91 1.64", "Se 3.36 0.00 1.64", "Se 1.68 -2.91 1.64"]}], "lowest_neutral_shapes_of_the_search": [{"method": "r²SCAN+rVV10, roughly, in the small cell", "above_the_lowest_eV": 0.0, "net_spin_μB": 0, "structure": "One Se lies 2.15 Å beyond the sheet's outer plane of atoms, in line with a site of Se along the normal, with 1 Se at 2.24 Å."}, {"method": "r²SCAN+rVV10, roughly, in the small cell", "above_the_lowest_eV": 1.76, "net_spin_μB": 0, "structure": "One Se lies 1.07 Å beyond the sheet's outer plane of atoms, with 3 Se at 2.26 and 2.86 (×2) Å and 1 W at 2.70 Å. Of the host's atoms, these have drawn apart: Se–W from 2.54 to 3.56 Å."}], "run_times": ["r²SCAN+rVV10 single point in our DFT code (48 atoms): 22 s on 4 vCPUs (AMD EPYC).", "r²SCAN+rVV10 rough relaxations of the search, up to eight in turn, in our DFT code, 15 runs (49 atoms): 46 to 6,633 s each on 4 vCPUs (AMD EPYC, Intel Xeon).", "relaxations with a learned potential, and not DFT (49 atoms): 6 s on one shared H100.", "relaxations with the learned potential PET-MAD, and not DFT (49 atoms): 81 s on 16 vCPUs (Intel Xeon).", "r²SCAN+rVV10 single point in our DFT code, 3 runs (108 to 109 atoms): 34 to 111 s each on 16 vCPUs (AMD EPYC, Intel Xeon).", "r²SCAN+rVV10 relaxation in our DFT code, 9 runs (109 atoms): 77 to 465 s each on 16 vCPUs (AMD EPYC, AMD EPYC 9755, Intel Xeon).", "HSE06 single point in our DFT code (108 atoms): 14 s on one H200.", "HSE06 relaxation in our DFT code (109 atoms): 17 s on one H100.", "HSE06 search for a lower electronic state in our DFT code (109 atoms): 55 s on one H100.", "r²SCAN+rVV10 search for a lower electronic state in our DFT code (109 atoms): 1,991 s on 16 vCPUs (Intel Xeon).", "screened hybrid single point in our DFT code (108 atoms): 32 s on one H200.", "screened hybrid single point with a search for a lower electronic state in our DFT code (109 atoms): 42 s on one H100.", "rev-vdW-DF2 single point in our DFT code (108 atoms): 33 s on 16 vCPUs (AMD EPYC).", "rev-vdW-DF2 relaxation with a search for a lower electronic state in our DFT code (109 atoms): 334 s on 16 vCPUs (Intel Xeon).", "r²SCAN+rVV10 spin–orbit single point in our DFT code (108 atoms): 16 s on one H200.", "r²SCAN+rVV10 spin–orbit single point with a search for a lower electronic state in our DFT code (109 atoms): 20 s on one H100."]}